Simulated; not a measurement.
{"formula": "MgMn5Ti(PO4)6", "space_group": "P1", "property": "Bader charges", "method": {"name": "r²SCAN+U (U = 1.7 eV on Mn and 1.4 eV on Ti), with Bader's analysis of the density", "program": "our DFT code", "known_error": "In our tests on over 100 crystals, our DFT code's and VASP's mean charges of an element differed by 0.01 e in the median, and by about 0.3 e at most, in perchlorates, where our DFT code's match a calculation with all the electrons."}, "notes": ["Sites are numbered by element in the order of the structure's list, and are given only where an element's atoms differ by 0.05 e or more.", "A Bader charge is not an oxidation state: in a salt it's usually smaller, and in an alloy it also counts how the atoms share the space.", "Our own script averages the atoms' charges, and gives any maximum of the density on a bond between two like atoms of a non-metal or metalloid to those atoms.", "The remaining notes are on the crystal's structure and ground state.", "In our tests on oxides of divalent Mn or Ni, the gap in r²SCAN with a U was mostly too narrow, by up to 1.8 eV.", "r²SCAN+U can choose the wrong magnetic order, or give one to a crystal that really has none."], "caution": "The crystal's structure or ground state is in some doubt; see the notes after the results.", "structure": {"cell": {"a": 8.39, "b": 8.567, "c": 8.632, "alpha": 60.4, "beta": 60.82, "gamma": 88.99}, "sites": [["Mg", "1a", 0.0042, -0.0015, -0.0046], ["Mn", "1a", 0.2406, 0.3851, 0.4927], ["Mn", "1a", 0.2935, 0.7148, 0.8019], ["Mn", "1a", 0.67, 0.5131, 0.2185], ["Mn", "1a", 0.7216, 0.8552, 0.5467], ["Mn", "1a", 0.8027, 0.2307, 0.7819], ["Ti", "1a", 0.1891, 0.0239, 0.2186], ["P", "1a", 0.4618, 0.1101, 0.7248], ["P", "1a", 0.4939, 0.4222, 0.0068], ["P", "1a", 0.5293, 0.8293, 0.2851], ["P", "1a", 0.9669, 0.6244, 0.3001], ["P", "1a", 0.9952, 0.3297, 0.0043], ["P", "1a", 0.9947, 0.8975, 0.7076], ["O", "1a", 0.0152, 0.3059, 0.8288], ["O", "1a", 0.0365, 0.4733, 0.4211], ["O", "1a", 0.0376, 0.0728, 0.7092], ["O", "1a", 0.0907, 0.7351, 0.0559], ["O", "1a", 0.1758, 0.4709, 0.9053], ["O", "1a", 0.1656, 0.8212, 0.6674], ["O", "1a", 0.2774, 0.0497, 0.9482], ["O", "1a", 0.3197, 0.2574, 0.114], ["O", "1a", 0.3667, 0.9109, 0.2634], ["O", "1a", 0.4389, 0.2764, 0.563], ["O", "1a", 0.4733, 0.4144, 0.1979], ["O", "1a", 0.4638, 0.9492, 0.6894], ["O", "1a", 0.4858, 0.6425, 0.305], ["O", "1a", 0.478, 0.6148, 0.8656], ["O", "1a", 0.5241, 0.7935, 0.4782], ["O", "1a", 0.6397, 0.1441, 0.7182], ["O", "1a", 0.6774, 0.4025, 0.8688], ["O", "1a", 0.7236, 0.9662, 0.0878], ["O", "1a", 0.767, 0.5397, 0.3683], ["O", "1a", 0.8144, 0.3667, 0.1294], ["O", "1a", 0.8068, 0.7549, 0.9022], ["O", "1a", 0.9594, 0.782, 0.3461], ["O", "1a", 0.983, 0.1264, 0.1684], ["O", "1a", 0.9862, 0.9634, 0.5066]], "relaxed_in": "r²SCAN+U (U = 1.7 eV on Mn and 1.4 eV on Ti)", "starting_structure": "a calculated one from the Materials Project"}, "values": {"mean_charges_e": {"Mg": 1.78, "Mn": 1.76, "Ti": 2.46, "P": 3.89, "O": -1.52}, "charges_of_unlike_sites_e": {"Mn1": 1.63, "Mn2": 1.96, "Mn3": 1.96, "Mn4": 1.63, "Mn5": 1.62, "O1": -1.58, "O2": -1.56, "O3": -1.6, "O4": -1.59, "O5": -1.48, "O6": -1.47, "O7": -1.51, "O8": -1.39, "O9": -1.4, "O10": -1.55, "O11": -1.48, "O12": -1.49, "O13": -1.47, "O14": -1.49, "O15": -1.54, "O16": -1.55, "O17": -1.54, "O18": -1.6, "O19": -1.46, "O20": -1.49, "O21": -1.55, "O22": -1.56, "O23": -1.54, "O24": -1.48}, "mean_basin_volumes_Å3": {"Mg": 4.9, "Mn": 9.9, "Ti": 7.2, "P": 2.8, "O": 15.3}}, "ground_state": {"method": "r²SCAN+U", "program": "our DFT code", "energy_above_hull_meV_per_atom": 53, "magnetic_order": "ferrimagnetic", "kind_of_order_is_decided_in_this_method": false}, "notes_on_the_results": {"notes": ["The remaining notes are on the crystal's structure and ground state.", "The magnetic order is undecided, since the lowest states are too close to rank with confidence."]}, "run_times": {"this_property": ["Our DFT code, r²SCAN+U single point with Bader charges (37 atoms, 126 k-points, spin-polarised): 6.7 min on 16 vCPUs (Intel Xeon)."]}}